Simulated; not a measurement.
{"stack_from_the_bottom_up": "NiAl(110) | about 7.5 H atoms per nm² | NiAl(110)", "subject": "The electrical resistance and the adhesion of a join that holds foreign atoms, such as an etch, a precursor or the air leaves, as at the floor of a via in a chip's wiring.", "series": ["Conductors on both sides of about 7.5 H atoms per nm² (what changes is the conductor)", "About 7.5 foreign atoms per nm² between two crystals of NiAl(110) (what changes is their element)"], "method": {"structure": "Plane-wave PAW r²SCAN in our DFT code, at 0 K, with a smooth cutoff centred on 510 eV and no spin–orbit coupling. The slab has 102 atoms and 58 Å², with vacuum beyond it and a dipole correction. Its crystals share one plane lattice, at which each bulk was relaxed along the normal. Each lead's outer planes keep that bulk's spacing, and the upper ones move as one block. The rest was relaxed with 12 k-points in the plane and 0.2 eV of Gaussian smearing, without spin.", "search": "The learned potentials PET-MAD-XS and PET-MAD proposed forms, in 1,935 relaxations and short anneals. Those varied each crystal's translation and twin, the foreign atoms' places, those of a compound's unlike atoms, and the number of each lead's atoms at its face (by whole formula units), which come from or go to its bulk. The first, independent searches ended 0.00, 0.02, 0.02 and 0.24 J/m² over PET-MAD's lowest, and others went on from their forms, so a lower one may well exist. r²SCAN relaxed 12 forms, and the lowest that kept both leads' crystals whole is given. The faces, their orientation and the repeat were chosen, and the foreign atoms were kept at the join and from forming a gas's molecules, so their loss wasn't tried.", "resistance": "Landauer transmission at zero bias between two semi-infinite perfect crystals, from plane-wave PAW DFT in our DFT code, in r²SCAN, PBEsol and LAK (the meta-GGA of Lebeda, Aschebrock and Kümmel), all on one structure. The junction's potential comes from a slab of 202 atoms, with about 15 Å or more of each crystal, k-points that span 38 Å or more, a Gaussian smearing of 0.1 eV and no search for lower electronic states. Each crystal's potential comes from a bulk run of its own. The plane waves fade out smoothly around 510 eV in r²SCAN, 480 eV in PBEsol and 570 eV in LAK. The conductance per area, G, is averaged over the electrons' energies at 300 K, with the atoms at rest, and is summed over 86 inequivalent k-points in r²SCAN, on a fixed mesh of 14×12. With G₁ and G₂ the perfect crystals' ballistic conductances, the specific resistance is 1/G − (1/G₁ + 1/G₂)/2, a formula that takes the arriving electrons' directions to be randomised. 1 fΩ m² is 10⁻¹⁵ Ω m².", "adhesion": "The work of separation is the least that was found for a cut at the join, with the foreign atoms free to take any place on either face, so a fast crack may need more. The leads' atoms only relax after each such move, though that can rebuild a face. None comes from or goes to the bulk on parting, so the faces keep any vacancies of the join. The potentials relaxed 813 partings, and r²SCAN their best 6. Those came from two independent searches, whose works differed by 0.03 J/m² (1.1%). They tried other places for the foreign atoms only in cuts that ran among them or within about a plane of the nearest, though then from any depth, and only relaxed the other cuts. Each half keeps the stack's plane lattice, and was shaken and relaxed by r²SCAN, with no other search for reconstructions. The energies are single points with 30 k-points and 0.15 eV of smearing, extrapolated to none, each with a search for lower electronic states, which tries other magnetic orders in r²SCAN only. PBEsol and RPBE use r²SCAN's structures, scaled evenly to their own mean volume of the two leads."}, "checks_and_errors": {"resistance": "This method missed its lab check. On sharp joins of 27 pairs of elemental metals, the main method differed from the resistances measured in cold, mostly sputtered multilayers by a factor of 1.8 on average, with 16 too high, and several off by over threefold. A magnet counted by a quarter of the sum of its two spins' resistances. Without the 4 pairs that mix most in those samples the mean factor was 1.6. Where two pairs' measurements differ by over 75%, it ordered them rightly 83% of the time. Through a layer of h-BN it was many orders of magnitude under the one measurement, whose transferred sheet may not have been in clean contact. We found no usable measurement for a conducting liner, a residue or a compound's join. As a second code, SIESTA with TBtrans repeated 88 of our smaller junctions in PBEsol, on the same structures and by the same formula. Of those, 53 had a liner or residue, and 81 were drawn at random. It gave no result on 2 more. It hadn't finished 2 more. Our DFT code's whole resistance differed from SIESTA's by a median 1.9%, and by at most 17%.", "adhesion": "Works of adhesion missed our lab check, on 12 similar pairs, nearly all with Cu. Clean cells at 0 K differed from the measurements, most of which were made hot, by 99% of their size on average (10 too high).", "our_tests_of_these_stacks": "In 12 stacks, longer leads with refined k-points moved the resistance by under 4%, but by 9% through graphene. In eight, denser k-points moved the work by under 1%. The structure is far less sure. Nearly tied forms have differed twofold in resistance. In ten such joins a repeat of 1.6 to 2 times the area, with nearly the same amount, changed the resistance by a median 11% and by up to 33%. It changed the work by a median 11% and by up to 43%, except that the weakest join's doubled. Those changes include any misses of the searches. In 12 drawn at random, a search of twice the effort from another seed ended over 0.01 J/m² lower twice and higher twice, by up to 0.09 J/m² (about 4% of a typical work). ", "limits": "A join with foreign atoms is in the lowest form that was found with the conductors' faces free to rearrange, and not as a process would leave it. Leads of one conductor are aligned or twinned, so their clean join has no ordinary grain boundary and little or no resistance, whereas two conductors' has its own. The repeat is too small for wide islands. Semilocal functionals can make an oxide or a halide conduct too well."}, "layers_in_r²SCAN": {"lower NiAl": {"crystal": "CsCl type", "surface_cells": 5, "principal_strains_in_the_plane_percent": [0.0, 0.0], "strain_along_the_normal_percent": 0.0}, "H": {"atoms": {"H": 4}, "atoms_per_nm2": 6.9, "range_of_their_heights_A": 1.59}, "upper NiAl": {"crystal": "CsCl type", "surface_cells": 5, "principal_strains_in_the_plane_percent": [0.0, 0.0], "strain_along_the_normal_percent": 0.0, "least_angle_between_its_closest_rows_and_those_of_the_crystal_below_deg": 0}, "the_conductor's_atoms_at_the_join_beyond_two_perfect_faces": -2}, "resistance": {"by_method": {"r²SCAN": {"specific_resistance_fOhm_m2": 0.404, "conductance_per_fOhm_m2": 0.7257, "perfect_crystal's_ballistic_conductance_per_fOhm_m2": 1.03, "percent_of_channels_reflected": 29.3, "change_in_the_resistance_on_every_other_k_point_percent": 0.7}, "PBEsol": {"specific_resistance_fOhm_m2": 0.38, "conductance_per_fOhm_m2": 0.7408, "perfect_crystal's_ballistic_conductance_per_fOhm_m2": 1.03, "percent_of_channels_reflected": 28.2, "change_in_the_resistance_on_every_other_k_point_percent": 1.5}, "LAK": {"specific_resistance_fOhm_m2": 0.423, "conductance_per_fOhm_m2": 0.7149, "perfect_crystal's_ballistic_conductance_per_fOhm_m2": 1.02, "percent_of_channels_reflected": 30.2, "change_in_the_resistance_on_every_other_k_point_percent": 1.4}}, "range_across_methods_as_percent_of_their_mean": 10.6, "what_it_adds_to_a_via_of_10_by_10_nm_in_r²SCAN_ohm": 4.04}, "adhesion": {"the weakest cut": {"work_of_separation_J_m2": {"r²SCAN": 2.81, "PBEsol": 3.0, "RPBE": 2.23}, "H_atoms_on_each_half": {"lower": 4, "upper": 0}, "outer_layers_of_each_relaxed_half_ending_at_its_face": {"lower": "5 Al + 5 Ni / 4 Al + 4 Ni / 4 H", "upper": "5 Al + 5 Ni / 5 Al + 5 Ni / 5 Al + 5 Ni"}, "work_functions_of_the_parted_faces_in_r²SCAN_eV": {"lower half": 4.77, "upper half": 4.85}}}, "other_low_forms": [{"r²SCAN_energy_over_the_given_form_J_m2": 0.007, "r²SCAN_specific_resistance_fOhm_m2": 0.433}, {"r²SCAN_energy_over_the_given_form_J_m2": 0.015, "r²SCAN_specific_resistance_fOhm_m2": 0.4}], "with_copper_for_comparison": {"Cu(111) | about 7.5 H atoms per nm² | Cu(111)": {"specific_resistance_fOhm_m2": {"r²SCAN": 0.146, "PBEsol": 0.135, "LAK": 0.157}, "work_of_separation_J_m2": {"r²SCAN": 2.2, "PBEsol": 2.46, "RPBE": 1.49}}}, "bonds_and_charges_in_r²SCAN": {"H": {"its_atoms": {"H": {"atoms": 4, "mean_bader_charge_e": -0.52}}, "their_neighbours": {"H-H": {"shortest_A": 1.78}, "H-Al": {"shortest_A": 1.93}, "H-Ni": {"shortest_A": 1.53, "within_1.93_A": {"for_each_atom": 1.8, "mean_A": 1.59}}}, "the_leads'_atoms_within_its_range_of_heights": {"Al": {"atoms": 4, "mean_bader_charge_e": 1.87}, "Ni": {"atoms": 4, "mean_bader_charge_e": -1.42}}, "the_leads'_atoms_that_it_touches_beyond_that_range": {"Ni": {"atoms": 2, "mean_bader_charge_e": -1.85}}}, "the leads' deeper relaxed planes": {"lower NiAl": {"Al": {"atoms": 10, "mean_bader_charge_e": 1.93}, "Ni": {"atoms": 9, "mean_bader_charge_e": -1.91}}, "upper NiAl": {"Ni": {"atoms": 10, "mean_bader_charge_e": -1.93}, "Al": {"atoms": 10, "mean_bader_charge_e": 1.94}}}, "net_bader_charge_e_per_nm2": {"H": -3.6}}, "notes": ["From the bottom up, the repeat's layers of atoms around the H are 5 Al + 5 Ni / 5 Al + 5 Ni / 1 H / 4 Al + 4 Ni + 2 H / 1 H / 5 Al + 5 Ni / 5 Al + 5 Ni, with 2.0, 1.2, 0.8, 0.8, 1.2 and 2.0 Å between their mean heights. The plane there that the fewest bonds between the leads' atoms cross has 86% as many as in the lower crystal, counting a bond as fading from 2.55 to 2.85 Å."], "structure": {"about": "The relaxed slab. Its first 20 atoms and its next 20 are perfect crystal, which the lower and the upper lead continue.", "cell_A": [[7.0148, 0.0, 0.0], [2.3382, 8.267, 0.0], [0.0, 0.0, 32.0]], "atoms_A": [["Al", 7.015, 2.48, 8.525], ["Al", 2.338, 5.787, 8.525], ["Al", 2.338, 0.827, 8.525], ["Al", 4.676, 4.133, 8.525], ["Al", 7.015, 7.44, 8.525], ["Ni", 4.676, 1.653, 8.525], ["Ni", 7.015, 4.96, 8.525], ["Ni", 0.0, 0.0, 8.525], ["Ni", 2.338, 3.307, 8.525], ["Ni", 4.676, 6.614, 8.525], ["Al", 5.846, 0.827, 6.5], ["Al", 1.169, 4.133, 6.5], ["Al", 3.507, 7.44, 6.5], ["Al", 3.507, 2.48, 6.5], ["Al", 5.846, 5.787, 6.5], ["Ni", 3.507, 0.0, 6.5], ["Ni", 5.846, 3.307, 6.5], ["Ni", 8.184, 6.614, 6.5], ["Ni", 1.169, 1.653, 6.5], ["Ni", 3.507, 4.96, 6.5], ["Ni", 5.787, 3.24, 22.698], ["Ni", 8.125, 6.547, 22.698], ["Ni", 1.11, 1.586, 22.698], ["Ni", 3.448, 4.893, 22.698], ["Ni", 5.787, 8.2, 22.698], ["Al", 8.125, 4.066, 22.698], ["Al", 3.448, 7.373, 22.698], ["Al", 3.448, 2.413, 22.698], ["Al", 5.787, 5.72, 22.698], ["Al", 5.787, 0.76, 22.698], ["Ni", 6.956, 4.893, 24.723], ["Ni", 9.294, 8.2, 24.723], ["Ni", 2.279, 3.24, 24.723], ["Ni", 4.618, 6.547, 24.723], ["Ni", 4.618, 1.586, 24.723], ["Al", 2.279, 5.72, 24.723], ["Al", 2.279, 0.76, 24.723], ["Al", 4.618, 4.066, 24.723], ["Al", 6.956, 7.373, 24.723], ["Al", 6.956, 2.413, 24.723], ["Al", 3.424, 2.406, 14.594], ["Al", 5.755, 5.775, 14.597], ["Al", 5.909, 0.842, 14.602], ["Al", 8.116, 4.038, 14.594], ["Ni", 3.472, 7.422, 14.591], ["Ni", 3.469, 4.798, 14.621], ["Ni", 5.951, 8.228, 14.589], ["Ni", 5.778, 3.31, 14.595], ["Al", 2.349, 5.816, 12.606], ["Al", 2.332, 0.791, 12.627], ["Al", 4.656, 4.115, 12.558], ["Al", 7.027, 7.402, 12.547], ["Al", 7.001, 2.493, 12.57], ["Ni", 6.995, 4.927, 12.549], ["Ni", 6.98, 0.038, 12.456], ["Ni", 2.317, 3.317, 12.556], ["Ni", 4.726, 6.595, 12.525], ["Ni", 4.687, 1.615, 12.603], ["Al", 1.165, 4.132, 10.537], ["Al", 3.526, 7.432, 10.531], ["Al", 3.508, 2.472, 10.558], ["Al", 5.844, 5.784, 10.536], ["Al", 5.83, 0.842, 10.52], ["Ni", 5.843, 3.318, 10.542], ["Ni", 8.205, 6.619, 10.559], ["Ni", 1.177, 1.646, 10.582], ["Ni", 3.492, 4.948, 10.557], ["Ni", 3.502, 0.003, 10.532], ["Ni", 4.652, 6.525, 16.662], ["Ni", 4.624, 1.567, 16.6], ["Ni", 6.972, 4.884, 16.632], ["Ni", 9.253, 8.248, 16.757], ["Ni", 2.294, 3.271, 16.633], ["Al", 6.942, 7.363, 16.672], ["Al", 6.972, 2.431, 16.604], ["Al", 2.307, 5.745, 16.621], ["Al", 2.235, 0.733, 16.5], ["Al", 4.636, 4.061, 16.648], ["Ni", 5.765, 8.216, 18.654], ["Ni", 5.798, 3.248, 18.644], ["Ni", 8.142, 6.55, 18.639], ["Ni", 1.12, 1.575, 18.592], ["Ni", 3.45, 4.883, 18.648], ["Al", 5.767, 0.779, 18.686], ["Al", 8.13, 4.065, 18.658], ["Al", 3.466, 7.367, 18.673], ["Al", 3.452, 2.406, 18.635], ["Al", 5.789, 5.722, 18.66], ["Ni", 4.612, 1.59, 20.689], ["Ni", 6.966, 4.906, 20.678], ["Ni", 9.29, 8.196, 20.698], ["Ni", 2.283, 3.235, 20.672], ["Ni", 4.618, 6.542, 20.697], ["Al", 6.964, 2.413, 20.666], ["Al", 2.282, 5.718, 20.676], ["Al", 2.271, 0.764, 20.67], ["Al", 4.623, 4.065, 20.674], ["Al", 6.953, 7.377, 20.669], ["H", 7.148, 7.282, 14.598], ["H", 2.525, 6.05, 14.509], ["H", 9.08, 7.527, 15.394], ["H", 0.699, 0.489, 13.8]]}, "run_times": ["r²SCAN relaxation of a bulk crystal, in our DFT code (2 atoms): 10 s on 8 vCPUs (AMD EPYC).", "r²SCAN relaxation of the bulk crystals on their common plane lattice, in our DFT code (2 atoms): 10 s on 16 vCPUs (AMD EPYC).", "search for the stack's forms with the learned potentials PET-MAD-XS and PET-MAD, 7 runs (102 to 104 atoms): 950 to 3,305 s each on 16 vCPUs (AMD EPYC, Intel Xeon).", "r²SCAN relaxation of the stack, in our DFT code, 12 runs (102 atoms): 91 to 338 s each on 16 vCPUs (AMD EPYC, Intel Xeon).", "r²SCAN single point of a strained bulk crystal, in our DFT code (2 atoms): 13 s on 16 vCPUs (AMD EPYC).", "r²SCAN single point, in our DFT code, 5 runs (50 to 102 atoms): 541 to 3,339 s each on 16 vCPUs (AMD EPYC, Intel Xeon).", "search for the weakest cut with the learned potentials PET-MAD-XS and PET-MAD, 2 runs (102 atoms): 255 to 265 s each on 16 vCPUs (AMD EPYC).", "r²SCAN relaxation of one of the parted halves, in our DFT code, 12 runs (40 to 62 atoms): 35 to 231 s each on 16 vCPUs (AMD EPYC, Intel Xeon).", "PBEsol relaxation of a bulk crystal, in our DFT code (2 atoms): 7 s on 16 vCPUs (AMD EPYC).", "PBEsol single point, in our DFT code, 3 runs (50 to 102 atoms): 133 to 495 s each on 16 vCPUs (AMD EPYC, Intel Xeon).", "RPBE relaxation of a bulk crystal, in our DFT code (2 atoms): 10 s on 16 vCPUs (AMD EPYC).", "RPBE single point, in our DFT code, 3 runs (50 to 102 atoms): 355 to 1,052 s each on 16 vCPUs (Intel Xeon).", "r²SCAN transmission in our DFT code, 3 runs (202 atoms): 68 to 75 s each on one H100.", "PBEsol transmission in our DFT code (202 atoms): 63 s on one H100.", "LAK transmission in our DFT code (202 atoms): 99 s on one H100."]}